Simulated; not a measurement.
{"molecule": "(COF)2", "what": "The cross section and rate for the ionisation of oxalyl fluoride by electrons, with its polarisability, in the gas", "formula": "C2F2O2", "smiles": "FC(=O)C(F)=O", "about": "Each species is calculated as one molecule in vacuum, in its lowest form found. Molecules are chosen to fill series, and some have never been made.", "series": ["The ions of perfluorinated carbonyl compounds, in the gas"], "method": {"structure": "The lowest form found of the neutral, a singlet, from starts that the learned potential OrbMol-v2 proposed. It was relaxed in ωB97X-D3(BJ), in PySCF.", "cross_section": "The binary-encounter-Bethe (BEB) model of Kim and Rudd (Phys. Rev. A 50, 3954), a formula with no fitted constant, on the binding and kinetic energies of Hartree–Fock orbitals from PySCF 2.15.1. Those are in def2-TZVP. The level with the largest share (100%) of the orbital that ωB97X-D3(BJ)'s ion lacks is moved to ωB97M-V's vertical ionisation energy, as is any that lies above that, and the others keep Hartree–Fock's energies, which are often too deep. The rates depend strongly on those levels, so they're rougher than the peak. It's the total over all the ions that a collision gives, but leaves out excitation followed by autoionisation. Orbitals of like energies are listed together.", "on_G₀W₀'s_levels": "The same sum, on ωB97X-D3(BJ)'s orbitals in that basis, with their binding energies from PySCF's G₀W₀ (density-fitted, by analytic continuation), and with no level moved. Each estimates a band of the photoelectron spectrum, without spin–orbit coupling, though beyond about 20 eV a real band often breaks up into satellites. Levels that DFT puts deeper than 40 eV only keep DFT's energies, and are marked so. A level's make-up is Löwdin's, in the free atoms' orbitals.", "dipole_and_polarisability": "ωB97M-V without its VV10 term, in PySCF, with all electrons in x2c-TZVPPall and diffuse functions. The polarisability is the electronic part alone, from the dipole in small static fields."}, "checks_against_measurements": ["On 13 measured peak cross sections of main-group molecules (etchants, CO2 and halides of Si, Ga, Ge and Sn), BEB on Hartree–Fock's levels is off by a mean of 1.54 Å² (20.6%), and it misses the limits that were set beforehand (20% in values, 50% in their differences, and 85% of those with the right sign). Its mean signed error is -9.8%, and its largest is 3.71 Å². Its differences between related molecules are 38% off, and 10 of the 11 that are clearly not zero have the right sign. On those 13, BEB on G₀W₀'s levels is off by 22.7%, and misses the limits too. On 7 more (alcohols, oxides of nitrogen and C2H2), which are too few to judge, the two are off by 12.5% and 20.6%, or 16.1% and 19.5% with a rough value for SiMe4.", "The rates, and the cross sections away from the peak, aren't checked.", "On 240 measured photoelectron bands up to 20 eV, of 50 small closed-shell molecules with no metal (matched in order), G₀W₀ is off by a mean of 0.24 eV (1.6%) and at most 1.0 eV, which passes the limit of 3% that was set beforehand. On 58 measured first bands of closed shells, many with heavy atoms, G₀W₀ is off by a mean of 0.15 eV (1.3%) and at most 0.5 eV, which passes the limit of 3% that was set beforehand. Radicals' aren't checked.", "On 16 measured polarisabilities (of hydrides, halides, three metallocenes and OsO4), ωB97M-V is off by a mean of 0.31 Å³ (3.6%), which passes the limit of 6% that was set beforehand, as do its trends. Its mean signed error is -2.2%, and its largest is 0.93 Å³. Its differences between related molecules are 11% off, and 23 of the 23 that are clearly not zero have the right sign."], "vertical_ionisation_energy_eV": {"ωB97M-V": 12.51, "PBE0-D3(BJ)": 12.21, "r²SCAN-D4": 11.86, "B2GP-PLYP-D3(BJ)": 12.43, "CCSD(T)": 12.58}, "Hartree–Fock_orbitals_[binding_eV,kinetic_eV,electrons]": [[14.2, 70.8, 2, "moved to the ionisation energy"], [15.8, 58.6, 2], [16.4, 65.3, 4], [17.9, 83.2, 2], [19.8, 81.7, 2], [20.6, 77.0, 4], [21.3, 67.5, 2], [21.3, 75.4, 2], [23.1, 68.5, 2], [24.4, 79.1, 2], [27.8, 59.8, 2], [40.5, 77.7, 4], [46.5, 98.3, 4], [312.4, 436.1, 4], [561.6, 794.4, 4], [717.8, 1013.4, 4]], "BEB_cross_section_Å²": {"15 eV": 0.117, "20 eV": 0.707, "30 eV": 2.65, "50 eV": 5.1, "70 eV": 6.2, "100 eV": 6.74, "200 eV": 6.23, "500 eV": 4.12, "1000 eV": 2.63}, "its_peak": {"eV": 115, "Å²": 6.78}, "BEB_rate_coefficient_for_Maxwellian_electrons_m³_per_s": {"kT = 2 eV": {"value": 2e-17, "with_the_methods'_highest_and_lowest_ionisation_energies": [1.9e-17, 2.7e-17]}, "kT = 3 eV": {"value": 2.8e-16, "with_the_methods'_highest_and_lowest_ionisation_energies": [2.8e-16, 3.3e-16]}, "kT = 5 eV": {"value": 3.1e-15, "with_the_methods'_highest_and_lowest_ionisation_energies": [3.1e-15, 3.4e-15]}, "kT = 10 eV": {"value": 2.6e-14, "with_the_methods'_highest_and_lowest_ionisation_energies": [2.6e-14, 2.7e-14]}}, "on_G₀W₀'s_levels": {"G₀W₀_levels_[binding_eV,kinetic_eV,electrons,make-up]": [[12.7, 73.1, 2, "80% O 2p"], [14.5, 67.8, 2, "81% O 2p"], [15.0, 66.4, 2, "64% O 2p, 22% F 2p"], [15.3, 75.2, 2, "47% F 2p, 42% O 2p"], [15.8, 87.1, 2, "72% F 2p"], [17.3, 84.0, 2, "75% F 2p"], [18.2, 76.2, 2, "53% O 2p, 24% F 2p"], [18.3, 73.3, 2, "72% F 2p"], [18.7, 74.2, 2, "52% O 2p, 21% O 2s"], [19.3, 57.9, 2, "45% F 2p, 36% C 2p"], [20.8, 69.7, 2, "54% F 2p, 25% C 2p"], [22.1, 81.9, 2, "66% F 2p"], [24.7, 60.4, 2, "39% C 2p, 22% C 2s"], [34.8, 79.6, 4, "53% O 2s, 21% C 2p"], [40.2, 97.2, 4, "72% F 2s"], [285.6, 435.5, 4, "99% C 1s", "DFT's"], [524.8, 793.7, 4, "100% O 1s", "DFT's"], [675.8, 1012.8, 4, "100% F 1s", "DFT's"]], "BEB_cross_section_Å²": {"15 eV": 0.122, "20 eV": 1.06, "30 eV": 3.44, "50 eV": 6.16, "70 eV": 7.32, "100 eV": 7.83, "200 eV": 7.12, "500 eV": 4.66, "1000 eV": 2.96}, "its_peak": {"eV": 110, "Å²": 7.85}, "BEB_rate_coefficient_for_Maxwellian_electrons_m³_per_s": {"kT = 2 eV": 2.6e-17, "kT = 3 eV": 3.9e-16, "kT = 5 eV": 4.2e-15, "kT = 10 eV": 3.3e-14}, "agreement": "Its first level, at 12.68 eV, is 1% above ωB97M-V's vertical ionisation energy. Its peak is 16% above that on Hartree–Fock's levels, and its rate at kT = 3 eV is 37% above theirs."}, "in_ωB97M-V": {"dipole_moment_D": 0.0, "mean_polarisability_Å³": 4.74}, "atoms_in_ωB97X-D3(BJ)_Å": "F 0.000 0.000 0.000; C -0.647 0.304 1.118; O -0.116 0.539 2.141; C -2.165 0.296 0.864; F -2.812 0.602 1.982; O -2.696 0.059 -0.158", "run_times": ["ωB97X-D3(BJ) relaxations of a neutral species, with its vibrations, and its single points in four functionals and with spin–orbit coupling, and its ions at that structure, its Hartree–Fock orbitals and its dipole in small fields, in PySCF (6 atoms): 471 s on 4 vCPUs (AMD EPYC).", "ωB97X-D3(BJ) single points of a neutral and its cation, with the neutral's Hartree–Fock orbitals and G0W0 levels, in PySCF (6 atoms): 23 s on 4 vCPUs (AMD EPYC)."]}